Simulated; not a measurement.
{"formula": "Sr2InTiS5", "space_group": "Cmc2_1", "property": "refractive index and optical absorption", "method": {"name": "r²SCAN by independent particles, moved to HSE06's gap, without excitons, local fields, phonons or spin–orbit coupling", "program": "dft", "known_error": "We have no test on magnets, and in our tests on 54 other crystals with direct gaps over 1.2 eV, it missed the refractive index measured below the gap by 3% on average."}, "notes": ["Spin–orbit coupling, which is left out, may change the gap and this spectrum.", "HSE06 can hold up moments and open a false gap in a compound that is really a metal, as many with one d electron or a mixed valence are.", "The onsets share the error of HSE06's gap. In our tests on 44 magnetic insulators of 3d metals, HSE06 missed the measured gap, mostly an edge of absorption, by 0.7 eV on average, and was usually too wide.", "Coordinates of k are in the reciprocal axes of the conventional cell.", "The remaining notes are on the crystal's structure and ground state.", "r²SCAN can choose the wrong magnetic order, or give one to a crystal that really has none."], "caution": "Some of these results are doubtful; see the notes after them.", "values": {"refractive_index_at_long_wavelengths": 2.28, "electronic_permittivity": 5.2, "refractive_index_at_589_nm": 2.39, "refractive_index_at_589_nm_by_polarisation": {"along a": 2.46, "along b": 2.36, "along c": 2.34}, "birefringence_at_long_wavelengths": 0.065, "birefringence_at_589_nm": 0.125, "abbe_number": null, "onset_of_direct_absorption_at_1_per_μm_eV": 2.53, "onset_above_band_gap_eV": 0.12, "onset_of_direct_absorption_at_10_per_μm_eV": 4.21, "direct_absorption_at_589_nm_per_μm": 0, "efficiency_of_an_ideal_solar_cell_0.5_μm_thick_by_direct_absorption_percent": 9.0}, "structure": {"cell": {"a": 3.955, "b": 17.092, "c": 12.392}, "sites": [["Sr", "4a", 0, 0.1154, 0], ["Sr", "4a", 0, 0.1392, 0.3812], ["In", "4a", 0, 0.4486, 0.2376], ["Ti", "4a", 0, 0.2192, 0.663], ["S", "4a", 0, 0.0578, 0.6225], ["S", "4a", 0, 0.2858, 0.0358], ["S", "4a", 0, 0.3076, 0.3033], ["S", "4a", 0, 0.3562, 0.683], ["S", "4a", 0, 0.4938, 0.9131]], "relaxed_in": "r²SCAN", "starting_structure": "a calculated one from the Alexandria database"}, "ground_state": {"method": "r²SCAN", "program": "dft", "energy_above_hull_meV_per_atom": 58, "magnetic_order": "antiferromagnetic"}, "notes_on_the_results": {"notes": ["Every transition is moved up by 1.75 eV, which makes the least direct gap 2.52 eV, as in HSE06. The band gap in HSE06 is 2.41 eV, and without phonons nothing is absorbed between the two.", "The transition across r²SCAN's least direct gap, at a point near k = (0.36, 0.93, 0.07), is forbidden or nearly so: its Kane energy 2|p|²/m is under 0.01 eV. No transition at that point up to 3.0 eV higher has a mean Kane energy of 1 eV.", "Some polarisation reaches 1 per μm at 2.52 eV, and each has done so by 3.17 eV. But they don't all reach it at once until 3.32 eV. By axis, it is first reached at 2.52 eV along a, 3.16 eV along b and 3.02 eV along c.", "Up to 10 eV, the mean ε₂, smoothed by 0.1 eV, has peaks of 0.59 at 2.8 eV, 0.64 at 3.7 eV and 7.3 at 8.7 eV.", "The mean index rises by 0.1125 from 656 to 486 nm, for an Abbe number of 12.3, which doesn't count, since the crystal absorbs at or near those wavelengths.", "Sunlight (AM1.5G) offers 7.4 mA/cm² above the band gap of 2.41 eV, of which a film 500 nm thick on a mirror, with no reflection at its front, absorbs 4.6 by direct transitions. With only the radiative loss of a perfect absorber with that gap, a film's efficiency would be 9.0%. That is as uncertain as the absorption near the edge.", "The shift exceeds the gap that it corrects, so the strength of the absorption near the edge is uncertain. Where that absorption is strong, the index is uncertain too, even at long wavelengths. In a magnet one shift for all transitions is crude, and those within an ion's own shell, which colour many such crystals, are missing.", "The remaining notes are on the crystal's structure and ground state.", "Without a U, the gap in r²SCAN of a compound with moments on an open d shell can be several times too narrow."]}, "run_times": {"this_property": ["HSE06 single point with band energies (18 atoms, 20 k-points, bands at 6 k-points, spin-polarised): 87 s on 16 vCPUs (AMD EPYC).", "r²SCAN single point with independent-particle optics (18 atoms, 120 k-points, 60-point k-mesh for the optics, 183 bands, k·p interpolation between the k-points, spin-polarised): 70 s on 16 vCPUs (AMD EPYC).", "r²SCAN single point with independent-particle optics (18 atoms, 120 k-points, 1 k-point for the optics, 57 empty bands, spin-polarised): 1.8 min on 16 vCPUs (AMD EPYC).", "Together these used 70 vCPU-minutes."]}}